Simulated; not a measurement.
{"formula": "ScMn2CP", "space_group": "Cmcm", "property": "magnetocrystalline anisotropy and orbital moments", "method": {"name": "r²SCAN with spin–orbit coupling, in the projected form, by second variation, summed by tetrahedra, without the spins' canting", "program": "dft", "known_error": "On 20 ferromagnetic metals in our tests, given their measured structures and orders, it had the measured easy direction for 16 and the anisotropy constant within a factor of two for 10, but another order can reverse its sign. r²SCAN has no unique form for spins that can tilt. On 60 random magnets with small cells, in the DFT code but with smearing, older PAW data and coarser k-meshes, the spin–orbit part in its multicollinear form, which we trust less, differed from the projected form's by a median of 21%, and had the other sign for 6."}, "notes": ["The anisotropy is for 0 K, and includes the dipolar energy. We haven't tested the orbital moments against measurements.", "The remaining notes are on the crystal's structure and ground state.", "r²SCAN can give a metal moments that are too large, or that the real one lacks, and can choose the wrong order."], "values": {"anisotropy_constant_MJ_per_m3": 0.37, "anisotropy_energy_meV_per_magnetic_atom": 0.074, "easy_axis": "a", "hard_axis": "c", "direction_is_clear_of_the_k_point_error": true, "orbital_moments_μB": {"spins along a": {"Mn": 0.005}, "spins along b": {"Mn": 0.015}}}, "structure": {"cell": {"a": 3.464, "b": 10.774, "c": 6.774}, "sites": [["Sc", "4c", 0, 0.4654, 0.25], ["Mn", "8f", 0, 0.1659, 0.0538], ["C", "4a", 0, 0, 0], ["P", "4c", 0, 0.7364, 0.25]], "relaxed_in": "r²SCAN", "starting_structure": "a calculated one from the Alexandria database"}, "ground_state": {"method": "r²SCAN", "program": "dft", "energy_above_hull_meV_per_atom": 58, "magnetic_order": "antiferromagnetic"}, "notes_on_the_results": {"notes": ["In the calculated order, spins are opposed in all of the Mn–Mn pairs at 2.61 Å and in all at 2.66 Å. The real crystal's pattern can be another.", "Spin–orbit coupling is added to the collinear state by second variation. In r²SCAN the spin moments within atomic spheres are Mn ±1.97 μB.", "The easiest direction is a. Spins along b cost 0.074 meV per magnetic atom more, and along c, the hardest, 0.133. The barrier between the first two is K = 0.375 MJ/m³, to within about 0.068 from the k-points and how they are summed.", "In meV per magnetic atom, the energy along b less that along a is made of +0.068 from spin–orbit coupling in second variation with smearing, −0.011 from removing the smearing and +0.016 from the dipolar fields between the atoms (without a sample's shape). Half the change in each element's spin–orbit energy is Sc −0.004, Mn +0.073, C +0.000, P +0.000. That splits what two elements cause together equally between them, and would add up to the first part if second order were exact.", "Orbital moments are means over a site's atoms, projected on orthogonalised (Löwdin) atomic orbitals, in second variation, and positive where parallel to the atom's spin.", "The dipolar part is summed over the spin density of the run without spin–orbit coupling. It leaves out each atom's field on itself, taking an atom to be all the points that lie nearest to it. With touching spheres as the atoms, it would be +0.026 meV per magnetic atom, in place of +0.016.", "In its projected form, r²SCAN sees the spin density only along the direction that is being tested, so a tilt of the spins away from that direction has no exchange field. Symmetry lets the spins cant when they lie along some of these directions. The projected form leaves out the energy of that canting, which can exceed the whole anisotropy, and reverse its sign.", "The finest k-mesh has 2,592 points. The directions' energies are summed on it by tetrahedra, which have no smearing but converge more slowly with the k-mesh. The density, the spin and orbital moments and the elements' shares have a Gaussian smearing of 0.1 eV. The PAW data and the cutoff, of 528 eV, are the defaults of the DFT code."]}, "run_times": {"this_property": ["r²SCAN single point (10 atoms, 324 k-points, spin-polarised): 33 s on 4 vCPUs (Intel Xeon).", "NumPy and SciPy, dipolar sum over the spin density: 5 s on 4 vCPUs (Intel Xeon).", "r²SCAN single point with force-theorem magnetic anisotropy, continued from the converged state (10 atoms, 324 k-points, 2,592-point k-mesh for the non-self-consistent bands, spin-polarised): 5.5 min on 4 vCPUs (Intel Xeon).", "Together these used 25 vCPU-minutes."]}}